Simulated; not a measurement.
{"formula": "Ba4SrAu5", "space_group": "P4/mmm", "property": "Bader charges", "method": {"name": "r²SCAN, with Bader's analysis of the density", "program": "our DFT code", "known_error": "In our tests on over 100 crystals, our DFT code's and VASP's mean charges of an element differed by 0.01 e in the median, and by about 0.3 e at most, in perchlorates, where our DFT code's match a calculation with all the electrons."}, "notes": ["Sites are numbered by element in the order of the structure's list, and are given only where an element's atoms differ by 0.05 e or more.", "A Bader charge is not an oxidation state: in a salt it's usually smaller, and in an alloy it also counts how the atoms share the space.", "Our own script averages the atoms' charges, and gives any maximum of the density on a bond between two like atoms of a non-metal or metalloid to those atoms.", "Electrons between the atoms, as in an electride, count as an atom's unless the density has a maximum there.", "The values leave out spin–orbit coupling."], "values": {"mean_charges_e": {"Ba": 1.23, "Sr": 1.37, "Au": -1.25}, "charges_of_unlike_sites_e": {"Au1": -1.23, "Au2": -1.29, "Au3": -1.23}, "mean_basin_volumes_Å3": {"Ba": 27.2, "Sr": 19.7, "Au": 36.0}}, "structure": {"cell": {"a": 3.955, "c": 19.712}, "sites": [["Ba", "2g", 0, 0, 0.1948], ["Ba", "2g", 0, 0, 0.3983], ["Sr", "1a", 0, 0, 0], ["Au", "1d", 0.5, 0.5, 0.5], ["Au", "2h", 0.5, 0.5, 0.0897], ["Au", "2h", 0.5, 0.5, 0.2968]], "relaxed_in": "r²SCAN", "starting_structure": "a calculated one from the Alexandria database"}, "ground_state": {"method": "r²SCAN", "program": "our DFT code", "energy_above_hull_meV_per_atom": 35, "magnetic_order": "none"}, "run_times": {"this_property": ["Our DFT code, r²SCAN single point with Bader charges (10 atoms, 324 k-points): 27 s on 4 vCPUs (AMD EPYC)."]}}